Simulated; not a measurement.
{"formula": "Sc3MgO", "space_group": "Pm-3m", "property": "surface energy and work function", "of": {"face": "(1 1 0)", "termination": "half a plane of Sc, with ScMgO at 1.58 Å beneath it as cut"}, "method": {"name": "r²SCAN on a slab", "program": "dft", "known_error": "In our r²SCAN tests, work functions were 0.2 eV too low on average and up to 0.7 (37 faces of 16 crystals), and five elements' mean surface energies within 21% of measurement; compounds' are untested."}, "notes": ["The surface stress is rough: in our test on one face of a metal, it went from 0.8 to 1.9 N/m with the mesh and the thickness.", "The cut leaves half of one plane on each side, and a face that ends in a whole plane can have very different values.", "The cut breaks 21.1 Sc–Mg (3.17 Å), 21.1 Sc–Sc (3.17 Å) and 7.0 Sc–O (2.24 Å) bonds per nm², for the two new faces together.", "The slab is bare and stoichiometric. A learned potential (PET-OMat) chose its cut and starting positions, from which r²SCAN relaxed it. A reconstruction may have been missed, and no other thickness was tried."], "values": {"surface_energy_J_per_m2": 1.54, "work_function_eV": 3.44, "tensile_surface_stress_averaged_over_directions_N_per_m": 0.6, "outer_atoms_move_out_from_slab_middle_A": {"Sc": -0.04}}, "structure": {"cell": {"a": 4.479}, "sites": [["Sc", "3c", 0, 0.5, 0.5], ["Mg", "1a", 0, 0, 0], ["O", "1b", 0.5, 0.5, 0.5]], "relaxed_in": "r²SCAN", "starting_structure": "a calculated one, made by putting other elements into a structure from the Materials Project or the Crystallography Open Database and relaxing it with the learned potential PET-OMat", "slab": {"atoms": 50, "thickness_A": 15.8, "surface_cell": {"a": 6.33, "b": 8.96, "gamma": 90.0}}}, "ground_state": {"method": "r²SCAN", "program": "dft", "energy_above_hull_meV_per_atom": 0, "magnetic_order": "none"}, "notes_on_the_results": {"notes": ["Another cut of this face gives 1.55 J/m², as the mean of its two sides."]}, "run_times": {"this_property": ["The learned potential PET-OMat, first guess at the structure, which DFT may not use (5 atoms): 7 s on 4 vCPUs (AMD EPYC).", "The learned potential PET-OMat, screening and relaxations of candidate slabs, 3 runs (at most 112 atoms): from 41 s (1 face) to 97 s (7 faces) on 16 vCPUs (AMD EPYC), summing to 3.1 min.", "r²SCAN relaxation in a fixed cell, 2 runs (cell with vacuum): 59 s (15 atoms, 81 k-points, 5 steps) and 1.9 min (30 atoms, 36 k-points, 4 steps) on 4 vCPUs (Intel Xeon).", "r²SCAN relaxation in a fixed cell, 3 runs (cell with vacuum): from 36 s (25 atoms, 54 k-points, 4 steps) to 1.8 min (60 atoms, 24 k-points, 6 steps) on 16 vCPUs (AMD EPYC), summing to 3.0 min.", "r²SCAN single point, 5 runs: from 7 s (5 atoms, 2,535 k-points) to 2.2 min (30 atoms, 81 k-points, cell with vacuum) on 4 vCPUs, summing to 4.1 min.", "r²SCAN single point, 5 runs: from 17 s (10 atoms, 1,323 k-points) to 73 s (60 atoms, 45 k-points, cell with vacuum) on 16 vCPUs (AMD EPYC), summing to 3.1 min.", "Together these used 3.0 vCPU-hours.", "These runs were for 5 cuts of its faces together."]}}